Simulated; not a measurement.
{"formula": "CsSrHgF6", "space_group": "Imma", "property": "band gap", "method": {"name": "HSE06, without phonons or spin–orbit coupling, but for the values that name the coupling", "program": "dft", "known_error": "We have no test on such magnets, and in our tests on 44 magnetic insulators of 3d metals HSE06 missed the measured gap by 0.7 eV on average."}, "notes": ["That is with the moments along c, and is only an estimate, since a magnet's band edges may be other states in the two methods.", "Coordinates of k are in the reciprocal axes of the conventional cell.", "The remaining notes are on the crystal's structure and ground state.", "r²SCAN can choose the wrong magnetic order, or give one to a crystal that really has none."], "structure": {"cell": {"a": 7.882, "b": 8.242, "c": 10.825}, "sites": [["Cs", "4e", 0, 0.25, 0.6475], ["Sr", "4c", 0.25, 0.25, 0.25], ["Hg", "4a", 0, 0, 0], ["F", "4e", 0, 0.25, 0.1084], ["F", "4e", 0, 0.25, 0.3751], ["F", "16j", 0.1857, 0.0289, 0.8649]], "relaxed_in": "r²SCAN", "starting_structure": "a calculated one from the Alexandria database"}, "values": {"band_gap_eV": 2.25, "gap_type": "indirect, but nearly direct", "valence_top_at": "zone-boundary point k = (0.5, 0, 0.5)", "conduction_bottom_at": "zone-boundary point k = (0, 0.5, 0.5)", "least_direct_gap_eV": 2.27, "least_direct_gap_at": "zone-boundary point k = (0.5, 0, 0.5)", "band_gap_with_spin_orbit_eV": 2.21, "sizes_of_the_largest_moments_within_atomic_spheres_μB": {"Hg": 0.35, "F": 0.17}}, "ground_state": {"method": "r²SCAN", "program": "dft", "energy_above_hull_meV_per_atom": 39, "band_gap_eV": 0.97, "band_gap_with_spin_orbit_eV": 0.93, "magnetic_order": "antiferromagnetic"}, "notes_on_the_results": {"notes": ["The gap with spin–orbit coupling is HSE06's, less the 0.04 eV that the coupling takes from the gap in r²SCAN on this structure."]}, "run_times": {"this_property": ["HSE06 single point with band energies (18 atoms, 3×3×3 k-mesh, bands at 5 k-points, spin-polarised): 50 s on 16 vCPUs (Intel Xeon)."]}}